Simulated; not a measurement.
{"formula": "Mg2Si", "space_group": "Fm-3m", "property": "point defect", "of": {"defect": "interstitial Si"}, "method": {"name": "HSE06 supercell at one k-point, with the atoms relaxed from where r²SCAN left them after a search in PBEsol, and corrected for its size, with r²SCAN's changes of energy in a larger supercell of 108 atoms", "program": "VASP 6.6.1, with our DFT code for the band gap and the permittivities, our DFT code for the step to the valence-band top, and pydefect 0.10.1 for the correction", "known_error": "This sort of defect wasn't checked systematically, but donors' levels deeper than 0.1 eV were 0.3 eV from measured ones on average, and anion vacancies' 0.5 eV; those tests had no larger supercell and no relaxation in the hybrid. Any check of this hybrid's levels against measurement, here or in the notes, used r²SCAN's step from the supercell's highest filled level to the valence-band top. None was repeated with the hybrid's own step, which is used here. That step is calculated in our DFT code, and is taken to be the same in VASP."}, "notes": ["Each charge's spin was chosen in PBEsol, at a k-point that splits degenerate levels, so a higher one may be the true one. Only the nearest neighbours are listed, so longer bonds may be left out."], "caution": "Some of these results are doubtful; see the notes after them.", "structure": {"cell": {"a": 6.338}, "sites": [["Mg", "8c", 0.25, 0.25, 0.25], ["Si", "4a", 0, 0, 0]], "relaxed_in": "r²SCAN", "starting_structure": "a measured one from the Crystallography Open Database"}, "values": {"host_band_gap_eV": 0.56, "stable_charges": [2, 1, 0], "further_charges_may_be_stable": true, "transition_levels": [{"charges": "+2/+1", "above_valence_band_eV": null, "below_conduction_band_eV": null}, {"charges": "+1/0", "above_valence_band_eV": null, "below_conduction_band_eV": null}]}, "ground_state": {"method": "r²SCAN", "program": "our DFT code", "energy_above_hull_meV_per_atom": 0, "magnetic_order": "none"}, "notes_on_the_results": {"notes": ["Charges from +4 to 0 were calculated, in a supercell of 48 atoms whose images lie 11.0 Å apart. There, at one mean-value k-point, away from Γ, VASP relaxed 17 defect structures with PBEsol, and then, with r²SCAN, the best at each charge that the defect held. A relaxation stops, often at its first step in the second functional, once it is predicted to gain under 4 meV more in the first or 8 meV in the second, and that gain is counted. One that runs out of steps may have up to 50 meV left. The size correction (after Kumagai and Oba) uses a static permittivity of 19.7.", "VASP then relaxed the perfect cell and three of the defect's structures in HSE06, on the same lattice. The perfect cell's atoms hardly moved. The valence-band top is the perfect cell's highest level, moved by HSE06's own step from its k-point to the true top, and the gap of 0.6 eV is HSE06's by our DFT code. The step from the perfect cell's highest filled level to the valence-band top is 0.50 eV, by two HSE06 runs in our DFT code on r²SCAN's structures: the perfect supercell at its one k-point, and the crystal's own cell on a k-mesh. Having only one k-point shifts that level, usually downwards through the exact exchange, and counting the step from it cancels that error.", "A carrier that is widely spread in r²SCAN isn't shown to be localised in the hybrid. In so small a cell its exchange with itself and the size correction then make its level too deep, so that isn't settled.", "With r²SCAN, VASP also relaxed the states that are stable or nearly so in a larger supercell, of 108 atoms whose images lie 14.2 Å apart, and corrected them likewise. That changed their energies by +0.01 eV at +2, 0.00 eV at +1 and +0.08 eV at 0. HSE06 wasn't run in that cell, and its energies at those charges are given the same changes.", "As the Fermi level rises through the gap, the defect's charge goes from +2 to +1, then 0. (+2/+1) isn't settled, and came out 0.42 eV above the valence-band top and 0.14 eV below the conduction-band bottom. (+1/0) isn't settled, and came out 0.51 eV above the valence-band top and 0.05 eV below the conduction-band bottom. No negative state was found to be stable in the gap.", "Counting from the valence-band top, the study from r²SCAN's energies, in the same gap, has (+2/+1) at 0.41 eV; (+1/0) at 0.56 eV.", "At a charge of +2, it has 8 Mg at 2.84 Å and 6 Si at 3.10 to 3.16 Å. At a charge of +1, with one unpaired electron and 33% of the atoms' spin on one Si, it has 2 Si at 2.57 to 2.73 Å and 6 Mg at 2.61 to 2.93 Å. At a charge of 0, it has 2 Si at 2.49 to 2.69 Å and 6 Mg at 2.53 to 3.00 Å.", "The defect's own relaxation in HSE06 gained 0.00 eV at +2, 0.01 eV at +1 and 0.00 eV at 0.", "No run was made at a negative charge, since the search stops where PBEsol shows no level of the defect's own for more electrons, so such a state isn't ruled out.", "The remaining notes are on the crystal's structure and ground state.", "In r²SCAN, a gap as narrow as this crystal's is often half the real one, or less."]}, "run_times": {"this_property": ["Our DFT code, r²SCAN single point (3 atoms, 5×5×5 k-mesh): 4 s on 4 vCPUs (AMD EPYC).", "Our DFT code, HSE06 single point with band energies (3 atoms, 6×6×6 k-mesh, bands at 1 k-point): 7 s on 16 vCPUs (AMD EPYC).", "Our DFT code, r²SCAN single point with band energies (3 atoms, 7×7×7 k-mesh, bands at 4 k-points): 4 s on 4 vCPUs (AMD EPYC).", "Our DFT code, r²SCAN DFPT Γ-point phonons, permittivity and Born charges with their ground state (3 atoms, 6×6×6 k-mesh, 9×9×9 k-mesh for the density and further k-points of its own for the field's response): 16 s on 4 vCPUs (AMD EPYC).", "pydefect, finite-size charge corrections, 18 runs: 2 to 3 s each on 4 vCPUs (AMD EPYC), summing to 44 s.", "Our DFT code, HSE06 single point of the perfect supercell for the step to the valence-band top (48 atoms, 1 k-point): 83 s on 16 vCPUs (Intel Xeon).", "Our DFT code, HSE06 single point with band edges for the step to the valence-band top (3 atoms, 392 k-points): 61 s on 16 vCPUs (Intel Xeon).", "Its runs, timed or not, include those on the perfect crystal, and the semilocal search for the defect's structures."]}}